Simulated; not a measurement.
{"formula": "Na3LiU3S8", "space_group": "R-3m", "property": "refractive index and optical absorption", "method": {"name": "r²SCAN by independent particles, moved to HSE06's gap, without excitons, local fields, phonons or spin–orbit coupling", "program": "dft", "known_error": "We have no test on magnets, and in our tests on 54 other crystals with direct gaps over 1.2 eV, it missed the refractive index measured below the gap by 3% on average."}, "notes": ["Spin–orbit coupling, which is left out, splits a partly filled f shell, and may change the gap and this spectrum markedly.", "The onsets share the error of HSE06's gap. We have no test on such magnets, and in our tests on four magnetic dioxides of actinides HSE06 missed the measured gap by 0.3 eV on average.", "Coordinates of k are in the reciprocal axes of the conventional cell.", "The remaining notes are on the crystal's structure and ground state.", "A partly filled 5f shell has several states in r²SCAN, and a calculation can end in one that is up to 0.1 eV per atom above the lowest, with another gap and another ranking of the magnetic orders.", "The ground state's moments on uranium are the spins alone, without the orbital moments that spin–orbit coupling brings. The real moments on uranium, and their order, may be quite different, or they may vanish.", "r²SCAN puts the filled 5f levels of uranium too high and the empty ones too low, so the real gap may be much wider than r²SCAN's.", "With spin–orbit coupling a gap in r²SCAN is usually too narrow, so it needn't be nearer the real one than the gap without.", "r²SCAN can choose the wrong magnetic order, or give one to a crystal that really has none."], "caution": "Some of these results are doubtful; see the notes after them.", "structure": {"cell": {"a": 7.963, "c": 19.679}, "sites": [["Na", "9d", 0.5, 0, 0.5], ["Li", "3a", 0, 0, 0], ["U", "9e", 0.5, 0, 0], ["S", "6c", 0, 0, 0.2549], ["S", "18h", 0.1624, 0.8376, 0.5939]], "relaxed_in": "r²SCAN", "starting_structure": "a calculated one from the Alexandria database"}, "values": {"refractive_index_at_long_wavelengths": 2.38, "electronic_permittivity": 5.66, "refractive_index_at_589_nm": 2.8, "refractive_index_at_589_nm_by_polarisation": {"across c": 3.08, "along c": 2.15}, "birefringence_at_long_wavelengths": 0.449, "birefringence_at_589_nm": 0.934, "abbe_number": null, "onset_of_direct_absorption_at_1_per_μm_eV": 2.36, "onset_above_band_gap_eV": 0.08, "onset_of_direct_absorption_at_10_per_μm_eV": 2.41, "direct_absorption_at_589_nm_per_μm": 0, "efficiency_of_an_ideal_solar_cell_0.5_μm_thick_by_direct_absorption_percent": 14.6}, "ground_state": {"method": "r²SCAN", "program": "dft", "energy_above_hull_meV_per_atom": 44, "magnetic_order": "ferromagnetic", "kind_of_order_is_decided_in_this_method": false}, "notes_on_the_results": {"notes": ["Every transition is moved up by 1.73 eV, which makes the least direct gap 2.36 eV, as in HSE06. The band gap in HSE06 is 2.28 eV, and without phonons nothing is absorbed between the two.", "The transition across r²SCAN's least direct gap, at the zone-boundary point k = (0, 0.5, 1), is forbidden or nearly so: its Kane energy 2|p|²/m is under 0.01 eV. No transition at that point up to 3.0 eV higher has a mean Kane energy of 1 eV. But absorption is strong just above that gap, so the transition across the least direct gap doesn't describe the edge.", "Some polarisation reaches 1 per μm at 2.36 eV, and at 2.86 eV all of them do, a spread of 0.50 eV. By axis, it is first reached at 2.36 eV across c and 2.86 eV along c.", "Up to 9 eV, the mean ε₂, smoothed by 0.1 eV, has peaks of 8.4 at 2.6 eV, 1.9 at 4.1 eV and 6.8 at 5.6 eV.", "The mean index rises by 0.4051 from 656 to 486 nm, for an Abbe number of 4.5, which doesn't count, since the crystal absorbs at or near those wavelengths.", "Sunlight (AM1.5G) offers 9.2 mA/cm² above the band gap of 2.28 eV, of which a film 500 nm thick on a mirror, with no reflection at its front, absorbs 8.0 by direct transitions. With only the radiative loss of a perfect absorber with that gap, a film's efficiency would be 14.6%. That is as uncertain as the absorption near the edge.", "The shift exceeds the gap that it corrects, so the strength of the absorption near the edge is uncertain. Where that absorption is strong, the index is uncertain too, even at long wavelengths. In a magnet one shift for all transitions is crude, and those within an ion's own shell, which colour many such crystals, are missing. With uranium, spin–orbit coupling could lower the edge by anything from almost nothing to about 1.2 eV, and no value from this spectrum is corrected for that. If p, d or f levels of uranium form a band edge, spin–orbit coupling mixes them, which can brighten a weak or forbidden transition, though not one that parity forbids, and can shrink the spread between polarisations. r²SCAN misplaces the f levels of uranium, so the transitions from or to them are unreliable.", "The remaining notes are on the crystal's structure and ground state.", "The magnetic order is undecided, since the lowest states are too close to rank with confidence."]}, "run_times": {"this_property": ["HSE06 single point with band energies, 2 runs (15 atoms, 3×3×3 k-mesh, bands at 5 k-points, spin-polarised): 4.8 to 32 min each on 16 vCPUs (Intel Xeon).", "PBEsol+U single point, 2 runs (15 atoms, 2×2×2 k-mesh, spin-polarised): 22 to 72 s each on 4 vCPUs (Intel Xeon).", "PBEsol+U search for the lowest filling of the orbitals (15 atoms, 2×2×2 k-mesh, spin-polarised, light settings): 6.0 min on 4 vCPUs (Intel Xeon).", "r²SCAN single point with independent-particle optics, 2 runs (15 atoms, 128 k-points, spin-polarised): 37 s (1 k-point for the optics, 59 empty bands) and 4.0 min (103 empty bands, k·p interpolation between the k-points) on 16 vCPUs (Intel Xeon).", "Together these used 12 vCPU-hours."]}}